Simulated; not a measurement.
{"material": "amorphous LaAlO₃", "defect": "B in place of Al", "method": "These results are calculated by density functional theory, in the hybrid HSE06 unless a key names another functional. The film is modelled by 6 periodic cells, with no surface, which were chosen from 8 for a low energy and a wide gap. First the learned potential PET-MAD-S 1.6 quenched them from the melt at about 60 K/ps, with springs to keep hot anions from pairing. r²SCAN then aged each by keeping whichever of over 100 local disturbances lowered it, and r²SCAN+rVV10 relaxed it to zero stress. Plain r²SCAN then relaxed its atoms once more. Each site is a random Al atom of a cell. The film only relaxes about the defect, and isn't melted or annealed with it, so an impurity that was there during growth may be bonded otherwise. Our plane-wave PAW DFT code relaxed each charge at fixed volume and spin, first in r²SCAN (500 eV) from distorted starts and from the neighbouring charges' structures, and then in HSE06 (450 eV) from the best of those, at the k-point (¼, ¼, ¼), with Γ too for the band edges. Spin–orbit coupling and zero-point motion are left out. Charged cells have Kumagai and Oba's correction, and vertical levels that of Gake et al., both in our own code, with the film's dielectric constants from perturbation theory in r²SCAN, at Γ in one to three of its cells.", "known_error": "In our tests, mostly on vacancies, H and main-group guests in oxides and nitrides, a site's thermodynamic level in HSE06 moved by 0.05 eV in VASP at the same structures (root mean square), by 0.2 in a cell four times as large, and by 0.2 with 60% more starts, which moved a mean of six sites by 0.1. Most hardly moved, and a few by 1 eV or more. Those starts moved HSE06's vertical levels by 0.4 eV, and formation energies in both HSE06 and r²SCAN by 0.2, apart from two sites in Si₃N₄. Where we compared them, HSE06's gaps of such cells lay from about 1.5 eV under measured ones (SiO₂ and AlN) to about 1 over (Nb₂O₅), so whether a level near an edge is in a real film's gap isn't settled.", "check_against_measurements": "In HSE06, eleven vertical levels in amorphous oxides were 0.9 eV from measured absorption, photoemission and detrapping energies (root mean square), which misses our bar of 0.6, though an absorption also has the attraction that these leave out. The error in a change was 1.2 eV, against 2.1 for predicting none. HSE06's thermodynamic levels in two silicate glasses failed against redox potentials in melts: under 80% of pairs were in order, and changes were worse than predicting none. A melt compensates each charge and these cells don't, and the errors follow the defect's charge, by about 1 eV for each unit.", "definitions": "A level is the Fermi level at which two relaxed charges are equal in energy, whatever barrier lies between them. A vertical level keeps the atoms of its first charge, and has no attraction between electron and hole. Each method's edges are its own highest filled and lowest empty levels of the same cell with nothing added. They can be tail states, and they and the film's own traps can lie on the miscoordinated atoms that a fast quench leaves. U is the level at which a charge gains an electron less that at which it loses one. It is given only at sites where every carrier is on or beside the defect, and the spin on the B changes in both steps with no bond between anions made or broken, so its mean needn't be the difference of the mean levels. A carrier counts as spread if under about half of it lies in a sphere of 15 atoms' volume. So small a cell can't hold a shallow, hydrogen-like state. A state with no unpaired electron is spin-restricted. Each method has its own state of each charge, which is the lowest that it found, except that one with a spread carrier has to be 0.7 eV lower to count, and one with a carrier trapped elsewhere 0.5 eV. Charges that weren't tried can be lower, as the film itself can trap further carriers. A bond is any contact within 0.45 Å of the covalent radii's sum that no third atom bridges at over 80°. Formation energies have the Fermi level at the method's own valence edge, and exchange atoms with α-rhombohedral B and fcc Al. They leave out what the glass itself gained, where undoing the defect shows a gain. If the B held all the change, its formal valence would be the charge plus 3. An atom's spin or share is that in its Voronoi cell.", "charges_tried": ["+1", "0", "−1"], "site": "6 of 6", "place_angstrom": [7.46, 5.96, 12.18], "bonds_of_the_Al_that_was_there_in_r2scan": "O at 1.74, O at 1.75, O at 1.77, O at 1.82 Å", "the_host_cells_atoms_by_number_of_bonds_in_r2scan": {"Al": {"4": 16, "5": 5}, "La": {"6": 9, "7": 7, "8": 5}, "O": {"3": 21, "4": 41, "5": 1}}, "structure_before_relaxing_made_from_the_r2scan_host": {"lattice_angstrom": [[11.279, -0.109, -0.594], [-0.114, 11.239, 0.121], [-0.589, 0.108, 11.997]], "positions_angstrom": {"Al1": [9.94, 8.57, 10.46], "Al2": [1.31, 3.86, 5.98], "Al3": [10.45, 3.43, 3.3], "Al4": [5.85, 9.24, 1.19], "Al5": [0.14, 8.69, 5.21], "Al6": [9.59, 3.07, 6.33], "Al7": [3.1, 6.09, 8.29], "Al8": [9.51, 1.26, 1.74], "Al9": [6.97, 2.63, 9.95], "Al10": [7.73, 1.95, 4.01], "Al11": [1.02, 6.56, 10.64], "Al12": [4.09, 8.03, -1.28], "Al13": [3.2, 5.83, 5.51], "Al14": [5.57, 4.39, 4.13], "Al15": [6.9, 6.48, 2.33], "Al16": [8.65, 10.23, 0.07], "Al17": [3.39, 0.26, 1.31], "Al18": [0.38, 6.06, 7.49], "Al19": [2.9, 1.43, 7.67], "Al20": [5.07, 5.32, 10.15], "La21": [3.29, 6.24, 1.86], "La22": [3.0, 9.24, 7.44], "La23": [2.47, 3.36, 10.62], "La24": [6.49, 8.39, 9.4], "La25": [5.67, 3.47, 7.23], "La26": [9.36, 8.52, 7.25], "La27": [5.06, 0.09, 10.19], "La28": [9.08, 5.77, 5.07], "La29": [-0.38, 6.76, 2.0], "La30": [3.41, 9.26, 3.7], "La31": [6.19, -0.03, 6.46], "La32": [8.96, 0.56, 8.91], "La33": [5.91, 2.95, 1.12], "La34": [8.55, 9.72, 3.63], "La35": [10.47, 3.39, 11.4], "La36": [0.28, 0.66, 5.88], "La37": [0.44, 10.24, 2.09], "La38": [1.14, 11.13, 10.22], "La39": [2.35, 2.95, 2.93], "La40": [5.87, 7.34, 5.69], "La41": [8.49, 5.42, 9.06], "O42": [10.05, 6.24, 7.57], "O43": [7.8, 10.11, 7.71], "O44": [4.28, 4.52, 11.52], "O45": [10.02, 9.05, 0.05], "O46": [1.57, 4.68, 1.62], "O47": [5.45, 8.87, -0.49], "O48": [0.56, 2.77, 4.67], "O49": [4.42, 1.54, 6.82], "O50": [6.34, 4.17, 9.41], "O51": [10.55, 2.68, 1.72], "O52": [10.29, 0.15, 2.89], "O53": [5.69, 7.78, 2.22], "O54": [6.78, 5.72, 3.92], "O55": [6.08, 1.93, 11.24], "O56": [4.24, 6.98, 9.54], "O57": [7.68, 0.33, 4.65], "O58": [6.68, 1.51, 8.58], "O59": [2.32, 4.55, 4.65], "O60": [10.34, 9.75, 5.46], "O61": [2.46, 0.36, 2.83], "O62": [4.8, 9.48, 5.58], "O63": [2.11, 10.65, 0.44], "O64": [2.74, 9.44, 9.84], "O65": [7.03, 6.85, 7.61], "O66": [8.15, 7.94, 5.11], "O67": [3.2, 1.43, 9.42], "O68": [1.76, 11.21, 7.68], "O69": [3.74, 1.91, 0.81], "O70": [6.9, 5.05, 1.28], "O71": [7.93, 1.84, 2.27], "O72": [5.0, 10.03, 8.38], "O73": [-0.17, 7.5, 11.46], "O74": [1.76, 8.05, 2.31], "O75": [3.71, 7.02, 6.89], "O76": [9.73, 0.44, 0.22], "O77": [6.35, 2.88, 4.53], "O78": [10.95, 4.28, 6.1], "O79": [9.6, 5.23, -0.3], "O80": [10.29, 5.15, 3.21], "O81": [9.19, 2.9, 4.52], "O82": [7.48, 9.91, 1.35], "O83": [4.47, 4.18, 2.79], "O84": [6.51, 6.32, 10.75], "O85": [10.36, 9.87, 9.31], "O86": [1.48, 6.78, 8.87], "O87": [7.29, 10.44, 10.52], "O88": [0.49, 1.96, 10.84], "O89": [10.61, 8.47, 3.05], "O90": [1.66, 9.57, 5.23], "O91": [8.7, 2.83, 9.94], "O92": [10.01, 1.5, 6.92], "O93": [2.48, 7.03, 11.57], "O94": [4.65, 10.42, 1.75], "O95": [8.7, 7.77, 9.56], "O96": [3.88, 4.6, 8.82], "O97": [0.07, 7.25, 6.17], "O98": [4.83, 4.97, 5.63], "O99": [0.63, 4.86, 10.64], "O100": [8.22, 4.0, 6.88], "O101": [8.39, 7.03, 1.53], "O102": [3.68, 6.97, 4.21], "O103": [1.99, 5.31, 6.94], "O104": [1.78, 2.51, 6.96], "B105": [7.46, 5.96, 12.18]}}, "gap_in_hse06_ev": 5.2, "gap_in_r2scan_ev": 4.15, "levels": [{"charges": "+1/0", "above_valence_edge_in_hse06_ev": 1.12, "below_conduction_edge_in_hse06_ev": 4.08, "above_valence_edge_in_r2scan_ev": 0.39, "notes_on_hse06": ["Here a carrier lies mainly on the film's atoms beyond the defect's first neighbours at charge +1, in a trap that the film has anyway or that the defect made."]}, {"charges": "0/−1", "above_valence_edge_in_hse06_ev": 5.37, "below_conduction_edge_in_hse06_ev": -0.17, "above_valence_edge_in_r2scan_ev": 4.52, "notes_on_hse06": ["Here it lies above the conduction edge, so charge −1 is at best metastable."]}], "states_in_hse06": [{"charge": "+1", "unpaired_electrons": 1, "carriers": "some trapped elsewhere in the film", "lowest_of_the_charges_tried_at_fermi_levels": "below 1.12 eV", "formation_energy_in_r2scan_ev": 0.13, "correction_included_in_hse06_ev": 0.1, "bonds_of_the_added_B": "O at 1.36, O at 1.38, O at 1.40 Å", "atoms_with_most_spin": [{"atom": "O74", "spin": 0.91, "from_the_added_atom_angstrom": 5.8, "bonds": "La at 2.65, La at 2.69, La at 2.72, La at 2.75 Å"}], "other_minima": [{"uncorrected_energy_over_this_in_hse06_ev": 0.98, "unpaired_electrons": 1}, {"uncorrected_energy_over_this_in_hse06_ev": 1.3, "unpaired_electrons": 1, "carriers": "on or beside the defect"}], "unpaired_electrons_tried_in_either_method": [1], "starts": {"HSE06": 3, "r²SCAN": 9}, "largest_force_ev_per_angstrom": 0.026, "relaxed_positions_of_atoms_that_moved_over_0.15_angstrom": {"Al5": [0.29, 8.74, 5.23], "Al15": [7.06, 6.52, 2.35], "La21": [3.44, 6.02, 1.76], "La23": [2.46, 3.37, 10.82], "La28": [9.16, 5.89, 4.83], "La29": [-0.73, 6.91, 1.99], "La37": [0.4, 10.43, 2.0], "La39": [2.52, 2.81, 2.98], "O44": [4.29, 4.63, 11.66], "O46": [1.99, 4.26, 1.38], "O53": [5.71, 7.61, 2.05], "O65": [6.85, 6.8, 7.74], "O66": [8.15, 7.98, 5.32], "O69": [3.99, 1.77, 0.87], "O70": [7.3, 5.3, 1.08], "O74": [1.66, 8.05, 2.09], "O79": [9.23, 5.41, -0.32], "O80": [10.44, 5.12, 3.07], "O83": [4.63, 4.13, 2.77], "O88": [0.49, 1.97, 11.03], "O89": [10.97, 8.6, 2.98], "O90": [1.84, 9.5, 5.35], "O94": [4.65, 10.26, 1.84], "O101": [8.6, 7.28, 2.61], "B105": [7.31, 5.73, 11.86]}}, {"charge": "0", "unpaired_electrons": 0, "lowest_of_the_charges_tried_at_fermi_levels": "above 1.12 eV", "formation_energy_in_r2scan_ev": 0.52, "bonds_of_the_added_B": "O at 1.36, O at 1.39, O at 1.40 Å", "unpaired_electrons_tried_in_either_method": [0], "starts": {"HSE06": 2, "r²SCAN": 11}, "largest_force_ev_per_angstrom": 0.01, "relaxed_positions_of_atoms_that_moved_over_0.15_angstrom": {"Al15": [7.08, 6.5, 2.32], "La23": [2.44, 3.38, 10.82], "La28": [9.15, 5.91, 4.77], "La29": [-0.51, 6.97, 2.05], "La30": [3.34, 9.1, 3.7], "La37": [0.36, 10.48, 2.04], "La39": [2.53, 2.82, 2.96], "O46": [1.93, 4.22, 1.34], "O53": [5.73, 7.6, 2.03], "O65": [6.89, 6.83, 7.72], "O66": [8.12, 8.0, 5.3], "O69": [3.98, 1.75, 0.86], "O70": [7.33, 5.28, 1.06], "O74": [1.76, 7.74, 2.32], "O79": [9.27, 5.38, -0.35], "O80": [10.49, 5.13, 3.07], "O83": [4.61, 4.09, 2.78], "O88": [0.49, 1.97, 11.03], "O89": [10.85, 8.72, 3.01], "O90": [1.78, 9.52, 5.35], "O94": [4.62, 10.22, 1.85], "O101": [8.63, 7.24, 2.63], "B105": [7.36, 5.71, 11.85]}}, {"charge": "−1", "unpaired_electrons": 1, "carriers": "on or beside the defect", "formation_energy_in_r2scan_ev": 5.04, "correction_included_in_hse06_ev": 0.12, "bonds_of_the_added_B": "O at 1.39, O at 1.41, O at 1.43 Å", "atoms_with_most_spin": [{"atom": "B105", "spin": 0.24}, {"atom": "Al9", "spin": 0.18, "from_the_added_atom_angstrom": 3.3, "bonds": "O at 1.75, O at 1.76, O at 1.77, O at 1.88 Å"}, {"atom": "La33", "spin": 0.16, "from_the_added_atom_angstrom": 3.2, "bonds": "O at 2.30, O at 2.35, O at 2.48, O at 2.52, O at 2.54, O at 2.54 Å"}], "other_minima": [{"uncorrected_energy_over_this_in_hse06_ev": -0.48, "unpaired_electrons": 1, "carriers": "some trapped elsewhere in the film"}], "unpaired_electrons_tried_in_either_method": [1], "starts": {"HSE06": 2, "r²SCAN": 16}, "largest_force_ev_per_angstrom": 0.039, "relaxed_positions_of_atoms_that_moved_over_0.15_angstrom": {"Al9": [6.97, 2.76, 10.1], "Al15": [7.1, 6.54, 2.35], "La21": [3.34, 6.09, 1.78], "La23": [2.42, 3.38, 10.87], "La28": [9.15, 5.92, 4.79], "La29": [-0.53, 6.96, 2.04], "La30": [3.35, 9.07, 3.67], "La33": [6.13, 3.09, 1.03], "La37": [0.37, 10.48, 2.03], "La39": [2.58, 2.82, 2.94], "O44": [4.28, 4.62, 11.64], "O46": [1.94, 4.23, 1.34], "O49": [4.42, 1.39, 6.97], "O53": [5.74, 7.64, 2.07], "O65": [6.92, 6.85, 7.73], "O66": [8.12, 8.02, 5.31], "O69": [3.94, 1.8, 0.89], "O70": [7.34, 5.31, 1.12], "O74": [1.78, 7.72, 2.31], "O79": [9.33, 5.42, -0.3], "O80": [10.49, 5.13, 3.09], "O83": [4.64, 4.12, 2.78], "O84": [6.57, 6.17, 10.84], "O88": [0.44, 1.96, 11.03], "O89": [10.87, 8.73, 3.0], "O90": [1.8, 9.5, 5.34], "O94": [4.62, 10.25, 1.85], "O96": [3.74, 4.58, 8.97], "O101": [8.64, 7.27, 2.67], "B105": [7.36, 5.53, 11.85]}}]}